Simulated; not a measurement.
{"formula": "Sc2Hf2O7", "space_group": "C2/m", "property": "effective masses", "method": {"name": "r²SCAN without spin–orbit coupling or phonons, as the bare bands' conductivity masses, averaged over each edge's carriers at 300 K", "program": "The DFT code and BoltzTraP2 26.3.1", "known_error": "We have no test on bands as narrow as its holes', whose masses depend strongly on the functional, and whose real carriers often hop as small polarons, while in our tests the electrons' masses of 12 semiconductors were 8% off HSE06's."}, "notes": ["A carrier's mass is the harmonic mean over directions.", "The distance to the next band is the least at one k-point, among the states within 0.1 eV of the edge.", "Coordinates of k are in the reciprocal axes of the conventional cell.", "The remaining notes are on the crystal's structure and ground state.", "The gap in r²SCAN is typically 20 to 30% too narrow, by our tests."], "caution": "Some of these results are doubtful; see the notes after them.", "values": {"electron_mass_mₑ": 1.8, "electron_masses_by_direction_mₑ": {"at 11° from [101]": 1.4, "along b": 1.4, "at 22° from c": 4.3}, "electron_density_of_states_mass_mₑ": 2.9, "effective_density_of_conduction_states_at_300_K_per_cm3": 1.2e+20, "conduction_bottom_at": "zone-boundary point k = (0, 1, 0)", "distance_to_the_next_conduction_band_eV": 0.36, "hole_mass_mₑ": 3.1, "hole_masses_by_direction_mₑ": {"along [10−1]": 1.7, "along b": 4.0, "at 12° from [101]": 8.4}, "hole_density_of_states_mass_mₑ": 3.8, "effective_density_of_valence_states_at_300_K_per_cm3": 1.9e+20, "valence_top_at": "zone-boundary point k = (0, 1, 0.5)", "distance_to_the_next_valence_band_eV": 0.12}, "structure": {"cell": {"a": 6.655, "b": 8.94, "c": 5.448, "beta": 100.46}, "sites": [["Sc", "4g", 0, 0.3106, 0], ["Hf", "4i", 0.2584, 0, 0.3964], ["O", "2c", 0, 0, 0.5], ["O", "4i", 0.443, 0, 0.7411], ["O", "8j", 0.2284, 0.1831, 0.1952]], "relaxed_in": "r²SCAN", "starting_structure": "a calculated one from the Alexandria database"}, "ground_state": {"method": "r²SCAN", "program": "dft", "energy_above_hull_meV_per_atom": 169, "magnetic_order": "none"}, "notes_on_the_results": {"notes": ["HSE06 puts the conduction bottom at Γ, so the electrons' masses may differ from these."]}, "run_times": {"this_property": ["r²SCAN single point with band energies (11 atoms, 64 k-points, bands at 109 k-points): 18 s on 4 vCPUs (AMD EPYC).", "r²SCAN single point with band energies, 4 runs (11 atoms, 64 k-points): from 10 s (bands at 297 k-points) to 12 s (bands at 266 k-points) on 16 vCPUs (AMD EPYC), summing to 43 s.", "BoltzTraP2, band interpolation and Boltzmann transport (11 atoms, 6 bands, 632 irreducible k-points): 9 s on 4 vCPUs (AMD EPYC).", "Together these used 13 vCPU-minutes."]}}